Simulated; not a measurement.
{"formula": "Cs3TlBr4", "space_group": "P2/c", "property": "Bader charges", "method": {"name": "r²SCAN+rVV10, with Bader's analysis of the density", "program": "our DFT code", "known_error": "In our tests on over 100 crystals, our DFT code's and VASP's mean charges of an element differed by 0.01 e in the median, and by about 0.3 e at most, in perchlorates, where our DFT code's match a calculation with all the electrons."}, "notes": ["A Bader charge is not an oxidation state: in a salt it's usually smaller, and in an alloy it also counts how the atoms share the space.", "Our own script averages the atoms' charges, and gives any maximum of the density on a bond between two like atoms of a non-metal or metalloid to those atoms.", "The values leave out spin–orbit coupling.", "The remaining notes are on the crystal's structure and ground state.", "Without spin–orbit coupling, the gap in r²SCAN+rVV10 of a halide of Tl or Pb is typically about 10% too narrow.", "With spin–orbit coupling a gap in r²SCAN+rVV10 is usually too narrow, so it needn't be nearer the real one than the gap without."], "values": {"mean_charges_e": {"Cs": 0.83, "Tl": 0.68, "Br": -0.79}, "mean_basin_volumes_Å3": {"Cs": 40.4, "Tl": 35.6, "Br": 46.2}}, "structure": {"cell": {"a": 8.652, "b": 10.013, "c": 8.643, "beta": 109.63}, "sites": [["Cs", "2e", 0, 0.123, 0.25], ["Cs", "2e", 0, 0.6295, 0.25], ["Cs", "2f", 0.5, 0.3729, 0.25], ["Tl", "2f", 0.5, 0.8788, 0.25], ["Br", "4g", 0.2562, 0.3662, 0.5092], ["Br", "4g", 0.27, 0.114, 0.9995]], "relaxed_in": "r²SCAN+rVV10", "starting_structure": "a calculated one from the Alexandria database"}, "ground_state": {"method": "r²SCAN+rVV10", "program": "our DFT code", "energy_above_hull_meV_per_atom": 50, "magnetic_order": "none"}, "notes_on_the_results": {"notes": ["The basins leave out 3% of the cell, where the density is under 0.001 electrons per bohr³."]}, "run_times": {"this_property": ["Our DFT code, r²SCAN+rVV10 single point with Bader charges (16 atoms, 60 k-points): 19 s on 16 vCPUs (Intel Xeon)."]}}